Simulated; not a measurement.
{"formula": "In5Pb3", "space_group": "P4/mmm", "property": "Bader charges", "method": {"name": "r²SCAN, with Bader's analysis of the density", "program": "our DFT code", "known_error": "In our tests on over 100 crystals, our DFT code's and VASP's mean charges of an element differed by 0.01 e in the median, and by about 0.3 e at most, in perchlorates, where our DFT code's match a calculation with all the electrons."}, "notes": ["A Bader charge is not an oxidation state: in a salt it's usually smaller, and in an alloy it also counts how the atoms share the space.", "Our own script averages the atoms' charges, and gives any maximum of the density on a bond between two like atoms of a non-metal or metalloid to those atoms.", "Electrons between the atoms, as in an electride, count as an atom's unless the density has a maximum there.", "The values leave out spin–orbit coupling."], "structure": {"cell": {"a": 3.482, "c": 18.577}, "sites": [["In", "1a", 0, 0, 0], ["In", "2g", 0, 0, 0.2341], ["In", "2h", 0.5, 0.5, 0.117], ["Pb", "1b", 0, 0, 0.5], ["Pb", "2h", 0.5, 0.5, 0.3624]], "relaxed_in": "r²SCAN", "starting_structure": "a calculated one from the Alexandria database"}, "values": {"mean_charges_e": {"In": 0.0, "Pb": 0.0}, "mean_basin_volumes_Å3": {"In": 26.6, "Pb": 30.7}}, "ground_state": {"method": "r²SCAN", "program": "our DFT code", "energy_above_hull_meV_per_atom": 20, "magnetic_order": "none"}, "run_times": {"this_property": ["Our DFT code, r²SCAN single point with Bader charges (8 atoms, 392 k-points): 26 s on 4 vCPUs (Intel Xeon)."]}}